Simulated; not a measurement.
{"formula": "Sr3Pt3In", "space_group": "C2/m", "property": "Bader charges", "method": {"name": "r²SCAN, with Bader's analysis of the density", "program": "our DFT code", "known_error": "In our tests on over 100 crystals, our DFT code's and VASP's mean charges of an element differed by 0.01 e in the median, and by about 0.3 e at most, in perchlorates, where our DFT code's match a calculation with all the electrons."}, "notes": ["Sites are numbered by element in the order of the structure's list, and are given only where an element's atoms differ by 0.05 e or more.", "A Bader charge is not an oxidation state: in a salt it's usually smaller, and in an alloy it also counts how the atoms share the space.", "Our own script averages the atoms' charges, and gives any maximum of the density on a bond between two like atoms of a non-metal or metalloid to those atoms.", "Electrons between the atoms, as in an electride, count as an atom's unless the density has a maximum there.", "The values leave out spin–orbit coupling."], "structure": {"cell": {"a": 11.695, "b": 4.436, "c": 15.128, "beta": 110.98}, "sites": [["Sr", "4i", 0.0124, 0, 0.3737], ["Sr", "4i", 0.1051, 0, 0.9258], ["Sr", "4i", 0.2377, 0, 0.2224], ["Pt", "4i", 0.3771, 0, 0.4591], ["Pt", "4i", 0.3925, 0, 0.9229], ["Pt", "4i", 0.4549, 0, 0.7651], ["In", "4i", 0.2655, 0, 0.5928]], "relaxed_in": "r²SCAN", "starting_structure": "a calculated one from the Alexandria database"}, "values": {"mean_charges_e": {"Sr": 1.35, "Pt": -1.47, "In": 0.34}, "charges_of_unlike_sites_e": {"Pt1": -1.34, "Pt2": -1.49, "Pt3": -1.56}, "mean_basin_volumes_Å3": {"Sr": 20.1, "Pt": 33.6, "In": 22.0}}, "ground_state": {"method": "r²SCAN", "program": "our DFT code", "energy_above_hull_meV_per_atom": 53, "magnetic_order": "none"}, "run_times": {"this_property": ["Our DFT code, r²SCAN single point with Bader charges (14 atoms, 288 k-points): 20 s on 16 vCPUs (AMD EPYC)."]}}